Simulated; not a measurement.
{"material": "K₀.₅Ag₀.₅Ta₀.₅Nb₀.₅O₃/Ba₀.₅Pb₀.₅TiO₃ on KTaO₃(001)", "family": "junctions of perovskite oxides", "design": {"substrate": "KTaO3", "face": "001", "first": "K0.5Ag0.5Ta0.5Nb0.5O3", "second": "Ba0.5Pb0.5TiO3"}, "junction": "K₀.₅Ag₀.₅Ta₀.₅Nb₀.₅O₃/Ba₀.₅Pb₀.₅TiO₃ on KTaO₃(001)", "structure": "perovskite", "substrate": "KTaO₃", "face": "(001)", "method": {"program": "dft", "version": "0.2.0 for most permittivities and relaxations of superlattices", "settings": "PAW at 520 eV. Each layer is relaxed in r²SCAN as a strained bulk crystal. Its band edges are those of a dielectric-dependent hybrid, which is PBE0 with its share of exact exchange set once to the inverse of the layer's electronic permittivity in r²SCAN. r²SCAN adds the shifts from a finer k-mesh and from spin–orbit coupling. The potentials at the atoms of an r²SCAN superlattice line up the two layers, whose middles are held while the interfaces relax, and the barriers are the mean of its two interfaces'."}, "check_against_measurements": {"summary": "The barrier for holes was compared with five measured junctions (Schafranek et al., 2011; Treske et al., 2015; Baniecki et al., 2017; Kim et al., 2019; Hoffmann et al., 2026), which are too few for a verdict. Two of the five are photoemission values that their authors think 0.3 and 0.4 eV too small, and two more junctions were left out since laboratories disagree. Its mean error was 0.58 eV in a value, more than the measured values' mean size of 0.34 eV, and 0.43 eV in a change between two junctions, which beats predicting no change (0.73 eV) only through one of the five. Two barriers calculated as 1.1 eV were measured as 0.16 and 0.30 eV, and one calculated as −0.54 eV as 0.15 eV. HSE06, which hadn't been chosen beforehand, did better on the same five, with 0.37 eV in a value and 0.16 eV in a change. The barrier for electrons did worse than predicting no change, with a mean error of 1.2 eV on six junctions, whose values were derived from valence offsets and gaps, or from tunnelling fits that their authors call underestimates (Kim et al., 2017 and 2019; Cho et al., 2021). Alloys and the gaps are unchecked.", "properties": {"barrier for holes": {"bar": "missed, with too few cases, an error in a change of 0.43 eV, against a bar of 0.35 and 0.73 for predicting no change, and an error in a value of 0.58 eV, against a bar of 0.17", "least_change_taken_as_resolved": "0.75 eV"}}, "failed": {"barrier for electrons": "an error in a change of 0.83 eV, against a bar of 0.13 and 0.27 for predicting no change"}}, "warnings": "An alloy is one small ordered cell, the interfaces are undoped, and the atoms don't vibrate. Whether a layer could be grown, or would relax its strain, separate or take another structure, is untested. Each bulk layer keeps a centre of inversion, so a ferroelectric is calculated unpolarised. The superlattice's free planes can polarise. In five junctions with a titanate, barring their moves in the plane changed the r²SCAN line-up by up to 0.05 eV. Relaxed in the DFT code's r²SCAN, eleven alloys' lattice constants lay from 0.1% below to 0.8% above the interpolated ones, so an alloy's strains can be out by that much. Two B cations in equal amounts are in rock-salt order, whose gap may be far from a random alloy's. The layers share an AO plane at one interface and a BO₂ plane at the other, and the barriers are the mean of the two. Those planes leave no charge even where the cations' valences differ, so any electron gas is left out.", "definitions": "The barrier for electrons is the second layer's conduction edge less the first's, and that for holes is the first's valence edge less the second's. Of the four methods, the last is the result, and the only one that the check against measurements speaks of. The substrate only sets the lattice in the plane. Strain is positive under tension, against a lattice that in an alloy is interpolated linearly between calculated ones.", "barriers_from_the_first_layer_into_the_second_eV": {"r²SCAN": {"electrons": -0.023, "holes": -0.263}, "HSE06": {"electrons": 0.129, "holes": -0.531}, "dielectric-dependent hybrid": {"electrons": -0.006, "holes": -0.559}, "that hybrid with spin–orbit coupling": {"electrons": 0.042, "holes": -0.559}}, "calculated_alignment": "between straddling and staggered, as one barrier is under 0.1 eV", "layers": [{"material": "K₀.₅Ag₀.₅Ta₀.₅Nb₀.₅O₃", "is_an_ordered_model_of_an_alloy": true, "strains_along_the_cell_vectors_in_the_plane_percent": [0.75, 0.75], "principal_strains_in_the_plane_percent": [0.75, 0.75], "strain_along_the_growth_percent": 0.24, "mean_bonds_A": {"Ta–O": 1.99, "Nb–O": 1.993}, "mean_B_O_B_angles_degrees": {"in the plane": 179.9, "across the plane": 180.0}, "electronic_permittivity_r2scan": 5.75, "share_of_exact_exchange": 0.174, "orbitals_of_the_edges_r2scan": {"valence": {"O 2p": 0.836, "Ag 4d": 0.163}, "conduction": {"Ta 5d": 0.423, "Nb 4d": 0.57}}, "gap_eV": {"r²SCAN": 2.157, "HSE06": 3.083, "dielectric-dependent hybrid": 3.181, "that hybrid with spin–orbit coupling": 3.101}, "structure_before_relaxing_A": {"symbols": ["O", "O", "O", "O", "O", "O", "O", "O", "O", "O", "O", "O", "Ta", "Nb", "Nb", "Ta", "K", "Ag", "K", "Ag"], "cell": [[5.643, 0.0, 0.0], [0.0, 5.643, 0.0], [0.0, 0.0, 7.885574]], "positions": [[1.269675, 1.551825, -0.19714], [4.091175, 1.269675, 0.19714], [1.551825, 4.373325, -0.19714], [4.373325, 4.091175, 0.19714], [0.28215, 0.0, 1.971394], [2.53935, 2.8215, 1.971394], [1.269675, 1.551825, 4.139927], [4.091175, 1.269675, 3.745648], [1.551825, 4.373325, 4.139927], [4.373325, 4.091175, 3.745648], [-0.28215, 0.0, 5.914181], [3.10365, 2.8215, 5.914181], [0.0, 0.0, 0.0], [2.8215, 2.8215, 0.0], [0.0, 0.0, 3.942787], [2.8215, 2.8215, 3.942787], [2.8215, 0.0, 1.971394], [0.0, 2.8215, 1.971394], [2.8215, 0.0, 5.914181], [0.0, 2.8215, 5.914181]]}, "structure_after_relaxing_A": {"symbols": ["O", "O", "O", "O", "O", "O", "O", "O", "O", "O", "O", "O", "Ta", "Nb", "Nb", "Ta", "K", "Ag", "K", "Ag"], "cell": [[5.643, 0.0, 0.0], [0.0, 5.643, 0.0], [-0.000146, 3.1e-05, 7.939794]], "positions": [[1.410405, 1.408601, 7.939274], [4.23421, 1.410308, 0.000176], [1.408643, 4.232723, 7.939618], [4.232449, 4.234431, 0.00052], [0.000511, 0.000346, 1.984466], [2.820777, 2.821262, 1.985406], [1.412963, 1.410867, 3.970399], [4.231654, 1.412649, 3.9697], [1.4112, 4.230383, 3.970093], [4.229891, 4.232164, 3.969395], [5.642343, -0.000315, 5.955328], [2.822077, 2.821769, 5.954388], [0.0, 0.0, -0.0], [2.8215, 2.8215, -0.0], [-7.3e-05, 1.6e-05, 3.969897], [2.821427, 2.821516, 3.969897], [2.821297, -3.7e-05, 1.984698], [9.2e-05, 2.821074, 1.98421], [2.821557, 6.8e-05, 5.955095], [-0.000238, 2.821957, 5.955584]]}}, {"material": "Ba₀.₅Pb₀.₅TiO₃", "is_an_ordered_model_of_an_alloy": true, "strains_along_the_cell_vectors_in_the_plane_percent": [0.66, 0.66], "principal_strains_in_the_plane_percent": [0.66, 0.66], "strain_along_the_growth_percent": -0.48, "mean_bonds_A": {"Ti–O": 1.988}, "mean_B_O_B_angles_degrees": {"in the plane": 179.3, "across the plane": 180.0}, "electronic_permittivity_r2scan": 6.75, "share_of_exact_exchange": 0.148, "orbitals_of_the_edges_r2scan": {"valence": {"O 2p": 0.753, "Pb 6s": 0.246}, "conduction": {"Ti 3d": 0.998}}, "gap_eV": {"r²SCAN": 1.872, "HSE06": 2.68, "dielectric-dependent hybrid": 2.616, "that hybrid with spin–orbit coupling": 2.585}, "structure_before_relaxing_A": {"symbols": ["O", "O", "O", "O", "O", "O", "O", "O", "O", "O", "O", "O", "Ti", "Ti", "Ti", "Ti", "Ba", "Pb", "Ba", "Pb"], "cell": [[5.643, 0.0, 0.0], [0.0, 5.643, 0.0], [0.0, 0.0, 7.897766]], "positions": [[1.269675, 1.551825, -0.197421], [4.091175, 1.269675, 0.197421], [1.551825, 4.373325, -0.197421], [4.373325, 4.091175, 0.197421], [0.282183, 0.0, 1.974441], [2.539317, 2.8215, 1.974441], [1.269675, 1.551825, 4.146304], [4.091175, 1.269675, 3.751462], [1.551825, 4.373325, 4.146304], [4.373325, 4.091175, 3.751462], [-0.282183, 0.0, 5.923324], [3.103683, 2.8215, 5.923324], [0.0, 0.0, 0.0], [2.8215, 2.8215, 0.0], [0.0, 0.0, 3.948883], [2.8215, 2.8215, 3.948883], [2.8215, 0.0, 1.974441], [0.0, 2.8215, 1.974441], [2.8215, 0.0, 5.923324], [0.0, 2.8215, 5.923324]]}, "structure_after_relaxing_A": {"symbols": ["O", "O", "O", "O", "O", "O", "O", "O", "O", "O", "O", "O", "Ti", "Ti", "Ti", "Ti", "Ba", "Pb", "Ba", "Pb"], "cell": [[5.643, 0.0, 0.0], [0.0, 5.643, 0.0], [0.0, 0.0, 7.891159]], "positions": [[1.402617, 1.41888, 7.891025], [4.24038, 1.418882, 0.000203], [1.40262, 4.224118, 7.890957], [4.240383, 4.22412, 0.000134], [0.00021, -7e-05, 1.97279], [2.821174, 2.821549, 1.97279], [1.402617, 1.41888, 3.945714], [4.24038, 1.418882, 3.945377], [1.40262, 4.224118, 3.945782], [4.240383, 4.22412, 3.945445], [5.64279, 7e-05, 5.918369], [2.821826, 2.821451, 5.918369], [0.0, 0.0, 0.0], [2.8215, 2.8215, 0.0], [0.0, 0.0, 3.94558], [2.8215, 2.8215, 3.94558], [2.82151, -1.1e-05, 1.97279], [9.6e-05, 2.821532, 1.97279], [2.82149, 1.1e-05, 5.918369], [-9.6e-05, 2.821468, 5.918369]]}}], "superlattice": {"thicknesses_A": {"Ba₀.₅Pb₀.₅TiO₃": 21.7, "K₀.₅Ag₀.₅Ta₀.₅Nb₀.₅O₃": 25.8}, "atoms_held": [1, 3, 6, 8, 11, 14, 17, 20, 23, 26, 29, 31, 34, 36, 39, 42, 45, 48, 51, 53, 56, 59, 63, 66, 70, 73, 76, 79, 82, 85, 89, 92, 95, 98, 102, 105, 108, 111, 115, 118], "structure_before_relaxing_A": {"symbols": ["O", "O", "O", "O", "O", "O", "O", "O", "O", "O", "O", "O", "O", "O", "O", "O", "O", "O", "O", "O", "O", "O", "O", "O", "O", "O", "O", "O", "O", "O", "O", "O", "O", "Ti", "Ti", "Ti", "Ti", "Ti", "Ti", "Ti", "Ti", "Ti", "Ti", "Ti", "Ba", "Ba", "Ba", "Pb", "Pb", "Pb", "Ba", "Ba", "Pb", "Pb", "Pb", "O", "O", "O", "O", "O", "O", "O", "O", "O", "O", "O", "O", "O", "O", "O", "O", "O", "O", "O", "O", "O", "O", "O", "O", "O", "O", "O", "O", "O", "O", "O", "O", "O", "O", "O", "O", "O", "O", "O", "Ta", "Ta", "Ta", "Nb", "Nb", "Nb", "Nb", "Nb", "Nb", "Nb", "Ta", "Ta", "Ta", "K", "K", "K", "Ag", "Ag", "Ag", "K", "K", "K", "K", "Ag", "Ag", "Ag"], "cell": [[5.643, 0.0, 0.0], [0.0, 5.643, 0.0], [-0.000474, 0.000101, 47.505018]], "positions": [[1.402142, 1.418981, 47.504884], [1.402617, 1.41888, 7.891025], [1.402617, 1.41888, 15.782184], [4.24038, 1.418882, 7.891362], [4.24038, 1.418882, 15.782521], [1.402145, 4.224219, 47.504816], [1.40262, 4.224118, 7.890957], [1.40262, 4.224118, 15.782116], [4.240383, 4.22412, 7.891293], [4.240383, 4.22412, 15.782452], [0.00021, 5.64293, 1.97279], [0.00021, 5.64293, 9.863949], [0.00021, 5.64293, 17.755108], [2.821174, 2.821549, 1.97279], [2.821174, 2.821549, 9.863949], [2.821174, 2.821549, 17.755108], [1.402617, 1.41888, 3.945714], [1.402617, 1.41888, 11.836873], [1.402617, 1.41888, 19.728032], [4.24038, 1.418882, 3.945377], [4.24038, 1.418882, 11.836536], [4.24038, 1.418882, 19.727695], [1.40262, 4.224118, 3.945782], [1.40262, 4.224118, 11.836941], [1.40262, 4.224118, 19.7281], [4.240383, 4.22412, 3.945445], [4.240383, 4.22412, 11.836604], [4.240383, 4.22412, 19.727763], [5.64279, 7e-05, 5.918369], [5.64279, 7e-05, 13.809528], [2.821826, 2.821451, 5.918369], [2.821826, 2.821451, 13.809528], [2.821826, 2.821451, 21.700687], [-0.0, -0.0, -0.0], [-0.0, 5.643, 7.891159], [-0.0, 5.643, 15.782318], [2.8215, 2.8215, 7.891159], [2.8215, 2.8215, 15.782318], [-0.0, 5.643, 3.94558], [-0.0, 5.643, 11.836739], [-0.0, 5.643, 19.727898], [2.8215, 2.8215, 3.94558], [2.8215, 2.8215, 11.836739], [2.8215, 2.8215, 19.727898], [2.82151, 5.642989, 1.97279], [2.82151, 5.642989, 9.863949], [2.82151, 5.642989, 17.755108], [9.6e-05, 2.821532, 1.97279], [9.6e-05, 2.821532, 9.863949], [9.6e-05, 2.821532, 17.755108], [2.82149, 5.643011, 5.918369], [2.82149, 5.643011, 13.809528], [5.642904, 2.821468, 5.918369], [-9.6e-05, 2.821468, 13.809528], [-9.6e-05, 2.821468, 21.700687], [1.410515, 1.408578, 23.685116], [1.410369, 1.408609, 31.62491], [1.410223, 1.40864, 39.564704], [4.234174, 1.410316, 23.685812], [4.234028, 1.410347, 31.625606], [4.233882, 1.410378, 39.5654], [4.23421, 1.410308, 0.000176], [1.408753, 4.2327, 23.68546], [1.408607, 4.232731, 31.625254], [1.408461, 4.232762, 39.565048], [4.232413, 4.234439, 23.686156], [4.232267, 4.23447, 31.62595], [4.232121, 4.234501, 39.565744], [4.232449, 4.234431, 0.00052], [0.000475, 0.000354, 25.670102], [0.000329, 0.000385, 33.609896], [0.000183, 0.000416, 41.54969], [2.820741, 2.82127, 25.671042], [2.820595, 2.821301, 33.610836], [2.820449, 2.821332, 41.55063], [1.412927, 1.410875, 27.656035], [1.412781, 1.410906, 35.595829], [1.412635, 1.410937, 43.535623], [4.231618, 1.412657, 27.655336], [4.231472, 1.412688, 35.59513], [4.231326, 1.412719, 43.534924], [1.411164, 4.230391, 27.655729], [1.411018, 4.230422, 35.595523], [1.410872, 4.230453, 43.535317], [4.229855, 4.232172, 27.655031], [4.229709, 4.232203, 35.594825], [4.229563, 4.232234, 43.534619], [5.642453, 5.642662, 21.70117], [5.642307, 5.642693, 29.640964], [5.642161, 5.642724, 37.580758], [5.642015, 5.642755, 45.520552], [2.822041, 2.821777, 29.640024], [2.821895, 2.821808, 37.579818], [2.821749, 2.821839, 45.519612], [-3.6e-05, 5.643008, 23.685636], [-0.000182, 5.643039, 31.62543], [-0.000328, 5.64307, 39.565224], [2.821464, 2.821508, 23.685636], [2.821318, 2.821539, 31.62543], [2.821172, 2.82157, 39.565224], [2.8215, 2.8215, 0.0], [-0.000109, 5.643024, 27.655533], [-0.000255, 5.643055, 35.595327], [-0.000401, 5.643086, 43.535121], [2.821391, 2.821524, 27.655533], [2.821245, 2.821555, 35.595327], [2.821099, 2.821586, 43.535121], [2.821261, 5.642971, 25.670334], [2.821115, 5.643002, 33.610128], [2.820969, 5.643033, 41.549922], [5.6e-05, 2.821082, 25.669846], [-9e-05, 2.821113, 33.60964], [-0.000236, 2.821144, 41.549434], [2.821667, 5.643045, 21.700937], [2.821521, 7.6e-05, 29.640731], [2.821375, 0.000107, 37.580525], [2.821229, 0.000138, 45.520319], [-0.000274, 2.821965, 29.64122], [5.64258, 2.821996, 37.581014], [5.642434, 2.822027, 45.520808]]}, "structure_after_relaxing_A": {"symbols": ["O", "O", "O", "O", "O", "O", "O", "O", "O", "O", "O", "O", "O", "O", "O", "O", "O", "O", "O", "O", "O", "O", "O", "O", "O", "O", "O", "O", "O", "O", "O", "O", "O", "Ti", "Ti", "Ti", "Ti", "Ti", "Ti", "Ti", "Ti", "Ti", "Ti", "Ti", "Ba", "Ba", "Ba", "Pb", "Pb", "Pb", "Ba", "Ba", "Pb", "Pb", "Pb", "O", "O", "O", "O", "O", "O", "O", "O", "O", "O", "O", "O", "O", "O", "O", "O", "O", "O", "O", "O", "O", "O", "O", "O", "O", "O", "O", "O", "O", "O", "O", "O", "O", "O", "O", "O", "O", "O", "O", "Ta", "Ta", "Ta", "Nb", "Nb", "Nb", "Nb", "Nb", "Nb", "Nb", "Ta", "Ta", "Ta", "K", "K", "K", "Ag", "Ag", "Ag", "K", "K", "K", "K", "Ag", "Ag", "Ag"], "cell": [[5.643, 0.0, 0.0], [0.0, 5.643, 0.0], [-0.000474, 0.000101, 47.505018]], "positions": [[1.402631, 1.411075, 47.528194], [1.402617, 1.41888, 7.891025], [1.403597, 1.418809, 15.784319], [4.24038, 1.418882, 7.891362], [4.240029, 1.418401, 15.784334], [1.402749, 4.234764, 47.528637], [1.40262, 4.224118, 7.890957], [1.403507, 4.224124, 15.784277], [4.240383, 4.22412, 7.891293], [4.240089, 4.224563, 15.784303], [-0.000834, 5.642317, 1.988481], [0.00021, 5.64293, 9.863949], [-0.000211, 5.642923, 17.754934], [2.821527, 2.822426, 1.983118], [2.821174, 2.821549, 9.863949], [2.822312, 2.821366, 17.755197], [1.402459, 1.422822, 3.948958], [1.402617, 1.41888, 11.836873], [1.383903, 1.438263, 19.722246], [4.239791, 1.423038, 3.948846], [4.24038, 1.418882, 11.836536], [4.259234, 1.437985, 19.722447], [1.403714, 4.219257, 3.949017], [1.40262, 4.224118, 11.836941], [1.384001, 4.204341, 19.722197], [4.238451, 4.21912, 3.948951], [4.240383, 4.22412, 11.836604], [4.259143, 4.204604, 19.722374], [5.642813, 0.001182, 5.928538], [5.64279, 7e-05, 13.809528], [2.821288, 2.821359, 5.922228], [2.821826, 2.821451, 13.809528], [2.820919, 2.821372, 21.702584], [-0.002032, -0.000938, -0.067655], [0.0, 5.643, 7.891159], [-0.001144, 5.642707, 15.784446], [2.8215, 2.8215, 7.891159], [2.82015, 2.821255, 15.781607], [4.4e-05, 5.647491, 3.921618], [0.0, 5.643, 11.836739], [-0.000542, 5.643083, 19.730061], [2.821476, 2.825573, 3.965316], [2.8215, 2.8215, 11.836739], [2.821262, 2.821639, 19.723108], [2.820904, 5.64436, 1.974681], [2.82151, 5.642989, 9.863949], [2.821133, 5.642918, 17.78173], [-0.001452, 2.824821, 2.028942], [9.6e-05, 2.821532, 9.863949], [-0.000966, 2.821265, 17.718878], [2.821502, 5.643483, 5.919189], [2.82149, 5.643011, 13.809528], [5.643311, 2.819962, 5.940058], [-9.6e-05, 2.821468, 13.809528], [0.001269, 2.821278, 21.457945], [1.405204, 1.412937, 23.679764], [1.410369, 1.408609, 31.62491], [1.41009, 1.411772, 39.563007], [4.236616, 1.412323, 23.678928], [4.234028, 1.410347, 31.625606], [4.230569, 1.410367, 39.563705], [4.238755, 1.410412, 0.02298], [1.405229, 4.229785, 23.679864], [1.408607, 4.232731, 31.625254], [1.41115, 4.233088, 39.563321], [4.236679, 4.230304, 23.679039], [4.232267, 4.23447, 31.62595], [4.232269, 4.231677, 39.563922], [4.239289, 4.234561, 0.02353], [-0.000311, 5.7e-05, 25.669075], [0.000329, 0.000385, 33.609896], [-0.000333, 0.000848, 41.549737], [2.822305, 2.821323, 25.671189], [2.820595, 2.821301, 33.610836], [2.820328, 2.82222, 41.545369], [1.411961, 1.411488, 27.655707], [1.412781, 1.410906, 35.595829], [1.410494, 1.414926, 43.535202], [4.230882, 1.411349, 27.655862], [4.231472, 1.412688, 35.59513], [4.227229, 1.411304, 43.534846], [1.412068, 4.231508, 27.655538], [1.411018, 4.230422, 35.595523], [1.414427, 4.234024, 43.534792], [4.230959, 4.231465, 27.655658], [4.229709, 4.232203, 35.594825], [4.230944, 4.230124, 43.534663], [5.643404, 5.64283, 21.699686], [5.642683, 5.642819, 29.641386], [5.642161, 5.642724, 37.580758], [5.642125, 5.643288, 45.531097], [2.821736, 2.821664, 29.640623], [2.821895, 2.821808, 37.579818], [2.820517, 2.823195, 45.503156], [0.000871, 5.64276, 23.680286], [-0.000182, 5.643039, 31.62543], [-0.000579, 5.644418, 39.577236], [2.822722, 2.821256, 23.676613], [2.821318, 2.821539, 31.62543], [2.820922, 2.822882, 39.546351], [2.8195, 2.820941, -0.070018], [-0.001304, 5.64276, 27.654417], [-0.000255, 5.643055, 35.595327], [0.000191, 5.641483, 43.56133], [2.820401, 2.821298, 27.652436], [2.821245, 2.821555, 35.595327], [2.821568, 2.820137, 43.496543], [2.82109, 5.642853, 25.668657], [2.821115, 5.643002, 33.610128], [2.821035, 5.643319, 41.548316], [0.000241, 2.821294, 25.686544], [-9e-05, 2.821113, 33.60964], [-0.000554, 2.822024, 41.557291], [2.821549, 5.642859, 21.655531], [2.821086, -5.4e-05, 29.640283], [2.821375, 0.000107, 37.580525], [2.820566, 0.000212, 45.521773], [-5e-05, 2.821429, 29.640127], [5.64258, 2.821996, 37.581014], [5.641855, 2.824078, 45.587669]]}}, "run_times": ["r²SCAN relaxation of a strained layer in the DFT code, 4 runs (20 atoms): 21 to 111 s each on 16 vCPUs (AMD EPYC, Intel Xeon).", "r²SCAN bands and permittivity of a strained layer in the DFT code, 2 runs (20 atoms): 58 to 154 s each on 16 vCPUs (AMD EPYC).", "r²SCAN, HSE06, dielectric-dependent hybrid and spin–orbit levels of a strained layer in the DFT code, 2 runs (20 atoms): 187 to 194 s each on 16 vCPUs (Intel Xeon).", "r²SCAN relaxation of the superlattice (120 atoms): 301 s on 16 vCPUs (Intel Xeon)."]}